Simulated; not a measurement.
{"formula": "ZrTi2Bi", "space_group": "Cmcm", "property": "plasma frequency and Fermi velocity", "method": {"name": "r²SCAN", "program": "The DFT code and BoltzTraP2 26.3.1", "known_error": "In our tests on 28 metals, its plasma frequencies missed the measured ones by 13% in the median and were mostly too high, most of all in the magnets Fe and FeSn, at 1.7 and 2.6 times the measured."}, "notes": ["BoltzTraP2 interpolated the bands from 136 irreducible k-points. The sums over the Fermi surface are at 300 K, without spin–orbit coupling. The plasma frequency is Drude's, unscreened. All electrons are taken to have one mean free path λ, which isn't calculated. Correlations that make electrons heavier are left out.", "These are the figures of the magnetic order that is given, and can change much with that order."], "caution": "The crystal's structure or ground state is in some doubt; see the notes after the results.", "structure": {"cell": {"a": 3.985, "b": 20.875, "c": 4.02}, "sites": [["Zr", "4c", 0, 0.2007, 0.25], ["Ti", "4c", 0, 0.5511, 0.25], ["Ti", "4c", 0, 0.9495, 0.25], ["Bi", "4c", 0, 0.3453, 0.25]], "relaxed_in": "r²SCAN", "starting_structure": "a calculated one from the Alexandria database"}, "values": {"plasma_frequency_eV": 2.85, "rms_fermi_velocity_1e5_m_per_s": 3.58, "resistivity_times_mean_free_path_1e-16_ohm_m2": 24.2, "lowest_plasma_frequency_eV": 1.21, "highest_plasma_frequency_eV": 3.41, "resistivity_times_mean_free_path_along_best_axis_1e-16_ohm_m2": 17.5, "resistivity_times_mean_free_path_along_worst_axis_1e-16_ohm_m2": 85.7}, "ground_state": {"method": "r²SCAN", "program": "dft", "energy_above_hull_meV_per_atom": 0, "magnetic_order": "antiferromagnetic"}, "notes_on_the_results": {"notes": ["The plasma frequency is 3.41 eV along c, 3.35 along a and 1.21 along b, with a root mean square of 2.85. On their own k-mesh, these sums have 0.51 states per eV and atom at the Fermi level.", "The resistivity times λ is 17.5 × 10⁻¹⁶ Ω m² along c, 18.1 along a and 85.7 along b, with a harmonic mean of 24.2.", "The remaining notes are on the crystal's structure and ground state.", "Only some starts reach its moments, and DFT often gives such a metal moments that the real one lacks, so this one's may not be real."]}, "run_times": {"this_property": ["r²SCAN single point with band energies, 3 runs (16 atoms, 264 k-points, spin-polarised): from 42 s (bands at 60 k-points) to 93 s (bands at 320 k-points) on 16 vCPUs (AMD EPYC), summing to 3.2 min.", "BoltzTraP2, band interpolation and Boltzmann transport, 2 runs (16 atoms, 28 bands): 4 s (60 irreducible k-points) and 4 s (136 irreducible k-points) on 4 vCPUs (AMD EPYC).", "Together these used 53 vCPU-minutes."]}}